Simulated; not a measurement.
{"formula": "NbO(PO4)", "space_group": "Pnma", "property": "dielectric response", "method": {"name": "r²SCAN perturbation theory, at 0 K", "program": "dft", "known_error": "In our tests against measurements, in r²SCAN, electronic permittivities under 5, in transition metals' compounds, were typically 10% off (4 crystals)."}, "notes": ["The indices and the reflectance, at normal incidence, hold well below the gap and above the vibrations, and the polarisability is by Clausius and Mossotti's relation. A single permittivity is a mean over directions, and the single index and the reflectance follow from the mean electronic permittivity. The principal indices are listed lowest first, and the birefringence is their spread.", "Tensors have x along a and y in the plane of a and b, and a Born tensor is that of the atom at its site's listed position, with a row for each direction of the field. An element's sites are numbered in the structure's order.", "The listed frequencies are harmonic, at Γ and transverse, with each degenerate set given once, and a negative one is imaginary. Stability away from Γ wasn't calculated.", "The remaining notes are on the crystal's structure and ground state.", "The gap in r²SCAN is typically 20 to 30% too narrow, by our tests."], "values": {"static_permittivity": null, "electronic_permittivity": 3.84, "ionic_permittivity": null, "refractive_index": 1.96, "principal_refractive_indices": [1.91, 1.945, 2.02], "birefringence": 0.11, "reflectance_below_the_gap": 0.105, "electronic_polarisability_Å3_per_formula_unit": 11.9, "static_permittivity_tensor": null, "electronic_permittivity_tensor": [[3.65, 0, 0], [0, 4.08, 0], [0, 0, 3.78]], "born_charges_e": [{"site": "Nb", "mean": 8.05, "tensor": [[7.07, 0, 0.31], [0, 9.21, 0], [0.23, 0, 7.86]]}, {"site": "P", "mean": 5.31, "tensor": [[5.72, 0, -0.14], [0, 4.76, 0], [-0.26, 0, 5.45]]}, {"site": "O1", "mean": -3.26, "tensor": [[-1.74, -1.43, -1.29], [-2.0, -4.98, -3.18], [-1.29, -2.29, -3.04]]}, {"site": "O2", "mean": -2.63, "tensor": [[-4.98, 0, 1.53], [0, -1.19, 0], [1.25, 0, -1.72]]}, {"site": "O3", "mean": -2.48, "tensor": [[-2.93, 0, -1.61], [0, -1.17, 0], [-2.09, 0, -3.35]]}, {"site": "O4", "mean": -2.5, "tensor": [[-1.57, -0.82, -0.66], [-0.77, -3.31, -1.6], [-0.69, -1.75, -2.6]]}], "infrared_active_frequencies_cm-1": [-31, 101, 144, 176, 195, 204, 217, 220, 248, 256, 285, 292, 294, 296, 334, 352, 362, 365, 418, 424, 521, 580, 581, 588, 599, 618, 766, 790, 970, 980, 1023, 1088, 1101, 1164, 1186], "permittivity_that_each_adds": null, "other_optical_frequencies_cm-1": [-48, 66, 66, 73, 111, 114, 141, 142, 147, 157, 178, 192, 212, 220, 235, 250, 282, 291, 302, 323, 333, 335, 364, 378, 385, 408, 416, 420, 432, 516, 575, 588, 589, 590, 596, 607, 614, 969, 1001, 1006, 1025, 1027, 1029, 1096, 1120, 1219], "highest_polar_longitudinal_frequency_cm-1": 1238}, "structure": {"cell": {"a": 11.337, "b": 5.373, "c": 6.725}, "sites": [["Nb", "4c", 0.0624, 0.25, 0.1679], ["P", "4c", 0.3461, 0.25, 0.9726], ["O", "4a", 0, 0, 0], ["O", "4c", 0.2148, 0.25, 0.0286], ["O", "4c", 0.4179, 0.25, 0.1659], ["O", "8d", 0.1273, 0.5158, 0.3537]], "relaxed_in": "r²SCAN", "starting_structure": "a measured one from the Crystallography Open Database"}, "ground_state": {"method": "r²SCAN", "program": "dft", "energy_above_hull_meV_per_atom": 0, "magnetic_order": "none"}, "notes_on_the_results": {"notes": ["The static permittivity is too unsure to count as a result. A vibration at Γ is imaginary, at 48i cm⁻¹, so in r²SCAN the crystal would distort, unless zero-point motion or heat holds it. The ions' response holds only at a minimum. Moving the atoms along the vibration at 48i cm⁻¹ would lower the space group to P2_12_12_1. From the electrons and the real vibrations alone, the static permittivity would be 14.3 along a, 58.1 along b and 18.1 along c, with a mean of 30.1.", "The lowest optical vibration's kinetic energy is 93% O, and the highest one's 69% O and 31% P.", "By site, the lowest vibration's kinetic energy is 63% O4 and 27% O1.", "The structure's symmetry forbids piezoelectricity."]}, "run_times": {"this_property": ["r²SCAN DFPT Γ-point phonons, permittivity and Born charges with their ground state (28 atoms, 40 k-points, further k-points of its own for the field's response): 2.4 min on 16 vCPUs (AMD EPYC)."]}}